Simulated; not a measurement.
{"formula": "YSc2Pd4Ga", "space_group": "R-3m", "property": "electric field gradients and quadrupole couplings", "method": {"name": "r²SCAN", "program": "our DFT code", "known_error": "In our tests on 74 crystals, 83 quadrupole couplings of various elements lay typically 10% from the measured ones, and within 25% four times in five, though small ones can be far off."}, "notes": ["The gradients are for atoms at rest. Vzz is the tensor's principal value of largest size. A coupling is the size of eQVzz/h, for the isotope's tabulated quadrupole moment Q (Stone, IAEA, INDC(NDS)-0833, 2021). A site's number counts its element's sites in the structure's order."], "caution": "Some of these results are doubtful; see the notes after them.", "values": {"sites": {"Y": {"Vzz_1e21_V_per_m2": -1.28, "asymmetry": 0.0}, "Sc": {"Vzz_1e21_V_per_m2": 3.7, "asymmetry": 0.0, "isotope": "45Sc", "quadrupole_coupling_size_MHz": 19.7, "highest_NQR_line_MHz": 4.21}, "Pd1": {"Vzz_1e21_V_per_m2": 7.54, "asymmetry": 0.0, "isotope": "105Pd", "quadrupole_coupling_size_MHz": 120, "highest_NQR_line_MHz": 36.1}, "Pd2": {"Vzz_1e21_V_per_m2": -2.8, "asymmetry": 0.0, "isotope": "105Pd", "quadrupole_coupling_size_MHz": 44.6, "highest_NQR_line_MHz": 13.4}, "Ga": {"Vzz_1e21_V_per_m2": -2.27, "asymmetry": 0.0, "Vzz_axis": "along c (towards a neighbouring Pd)", "isotope": "69Ga", "quadrupole_coupling_size_MHz": 9.37, "highest_NQR_line_MHz": 4.69}}}, "structure": {"cell": {"a": 4.595, "c": 23.765}, "sites": [["Y", "3a", 0, 0, 0], ["Sc", "6c", 0, 0, 0.2409], ["Pd", "6c", 0, 0, 0.1271], ["Pd", "6c", 0, 0, 0.393], ["Ga", "3b", 0, 0, 0.5]], "relaxed_in": "r²SCAN", "starting_structure": "a calculated one from the Alexandria database"}, "ground_state": {"method": "r²SCAN", "program": "our DFT code", "energy_above_hull_meV_per_atom": 78, "magnetic_order": "none"}, "notes_on_the_results": {"notes": ["By Löwdin's projections, Ga's p orbital along the axis of Vzz holds 0.84 electrons, and the two across it 0.90 each on average. These counts move charge from anions to cations, so they compare only between sites with like neighbours, and to about 0.03 electron. In our tests an imbalance of under 0.2 electron followed the gradient poorly.", "The gradient at Pd1 and Pd2 is what is left of large parts that cancel. In our repeats of gradients over 0.3 × 10²¹ V/m² that passed our other checks, our DFT code's and VASP's sizes differed by over a quarter at 3 of 36 sites of Pd and 12 of 55 of Pt.", "At Y, Sc, Pd1 and Pd2, a coarser mesh of k-points may change the gradient by up to a quarter, or by 0.04 × 10²¹ V/m² where it is small."]}, "run_times": {"this_property": ["Our DFT code, r²SCAN single point with electric field gradients (8 atoms, 2,916 k-points): 12 s on 16 vCPUs (AMD EPYC).", "Our DFT code, r²SCAN single point with electric field gradients (8 atoms, 1,372 k-points): 29 s on 4 vCPUs (AMD EPYC).", "Our DFT code, r²SCAN single point (8 atoms, 784 k-points): 26 s on 4 vCPUs (AMD EPYC).", "Together these used 6.9 vCPU-minutes."]}}